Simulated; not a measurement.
{"formula": "Zr4MoC5", "space_group": "R-3m", "property": "optical response and colour of a metal", "method": {"name": "r²SCAN", "program": "dft", "known_error": "In our tests on 21 metals, its reflectance near 633 nm missed the measured one by 4 percentage points in the median, but by 19 to 28 in copper, TiN and AuAl₂, and in an earlier test by 38 in VN."}, "notes": ["The spectrum is that of independent particles, without local fields or spin–orbit coupling. The free electrons' damping isn't calculated, but taken as 0.1 eV. The transitions between bands are smeared by 0.1 eV, and their lifetimes, which would smooth peaks and dips, are left out.", "A reflectance is a flat surface's at normal incidence, and the colour is that of its mirror reflection in daylight. They and ε are means over polarisations. The film is free-standing and has that mean ε, and the sunlight is AM1.5G. The sphere is far smaller than the wavelength, and a value for a range is a mean over photon energy.", "The lowest plasmon is taken as the first energy at which ε₁ rises through zero with an ε₂ under 2, or under 5 if that zero is sharp. The strongest peak of energy loss can lie far higher. Over 8 eV ε₁ often grazes zero, so the plasmon can be many eV wide, and another zero could have counted. Its energy hasn't been tested against measurement."], "values": {"unscreened_plasma_energy_of_free_electrons_eV": 2.72, "polarisation_of_plasmon_and_onset": "none, as they are those of the mean ε", "lowest_plasmon_eV": 21.28, "interband_onset_eV": null, "reflectance_percent": {"450 nm": 41, "550 nm": 40, "633 nm": 44, "650 nm": 44}, "permittivity_at_633_nm": {"ε1": 3.3, "ε2": 13}, "interband_ε2": {"0.5 eV": 24, "0.75 eV": 35, "1 eV": 66, "1.25 eV": 37, "1.5 eV": 18, "2 eV": 13, "3 eV": 12, "5 eV": 11}, "colour_CIELAB": {"L*": 70, "a*": 2, "b*": 1, "C*": 2}, "sunlight_absorbed_by_an_opaque_piece_percent": 48, "daylight_through_a_10_nm_film_percent": 34, "width_of_hyperbolic_range_eV": 0.0, "absorption_of_a_small_sphere_in_water_um2_per_um3": {"400 to 700 nm": 14, "700 to 1350 nm": 5.8}, "mean_interband_ε2_from_800_to_2500_nm": 38}, "structure": {"cell": {"a": 3.277, "c": 40.106}, "sites": [["Zr", "6c", 0, 0, 0.2008], ["Zr", "6c", 0, 0, 0.3974], ["Mo", "3a", 0, 0, 0], ["C", "3b", 0, 0, 0.5], ["C", "6c", 0, 0, 0.0981], ["C", "6c", 0, 0, 0.3036]], "relaxed_in": "r²SCAN", "starting_structure": "a calculated one from the Materials Project"}, "ground_state": {"method": "r²SCAN", "program": "dft", "energy_above_hull_meV_per_atom": 53, "magnetic_order": "none"}, "notes_on_the_results": {"notes": ["The mean ε₁ first rises through zero at 0.35 eV, but with an ε₂ of 29 that is too damped to count as a plasmon. The lowest zero that is sharp, or has little loss, is the plasmon at 21.28 eV.", "Up to 8 eV, the mean ε₂ of the transitions between bands has local peaks of 66 at 1.0 eV and 16 at 3.8 eV. It is already over 1 at 0.3 eV, the lowest energy that is looked at, so no onset is given. A clear window, in which it stays under 1 just above the plasmon, is looked for only where the plasmon lies under 5 eV.", "The absorption of a small sphere of it in water has no strong, clear peak between 0.5 and 5 eV, but rises to 37 μm² per μm³ by 5 eV. The sphere's plasmon needs ε₁ near −3.5 and a small ε₂.", "From 5.56 eV to 6.75 eV, ε₁ is negative for one polarisation and positive for another, and that is the widest of several such stretches. But to count as hyperbolic it has to be larger in size than ε₂ in both, and no such range is 0.05 eV wide. Within that stretch it comes nearest at 6.39 eV, where ε is −1.2 + 8.4i across c and 1.3 + 9.1i along c."]}, "run_times": {"this_property": ["r²SCAN single point with independent-particle optics (10 atoms, 675 k-points, 65 empty bands): 6.4 min on 4 vCPUs (AMD EPYC)."]}}